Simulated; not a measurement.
{"formula": "C8H2N10O9", "space_group": "Fdd2", "property": "relaxed structure and formation energy", "method": {"name": "r²SCAN+rVV10", "program": "dft", "known_error": "On molecular and organic crystals with hydrogen in our tests, none with a Hubbard U, it put 14 formation energies 0.1 eV per atom below their measured enthalpies, and made volumes 5% too small, on average. Its competing phases and elements may have used any of our builds. Put on one zero, their energies agreed within 0.13 meV per atom in nine of ten, but about one magnetic run in fifty ended in another state."}, "notes": ["The hull is built from a list of measured and predicted phases of these elements, in the same method. Most of those were relaxed by a learned potential and then loosely by DFT, which in a few left the potential's cell as it was.", "The cohesive energy is relative to free atoms, and not to free molecules.", "An organic compound can lie far above the hull and still keep, since its bonds change only over high barriers.", "The groups are judged by their atoms' distances, and leave out bonds to metals.", "A label such as C1 counts that element's sites, in the structure's order.", "The formation energy is relative to graphite, H₂ molecules, O₂ molecules and N₂ molecules.", "Our list of phases has no other structure of this formula, so none was compared.", "In a crystal of molecules, the gap in r²SCAN+rVV10 was typically 35 to 45% narrower than by G₀W₀ in our tests."], "structure": {"cell": {"a": 17.323, "b": 30.244, "c": 5.036}, "sites": [["C", "16b", 0.0519, 0.0179, 0], ["C", "16b", 0.0501, 0.326, 0.63], ["C", "16b", 0.1188, 0.0397, 0.1114], ["C", "16b", 0.1231, 0.0678, 0.3363], ["H", "16b", 0.0211, 0.3463, 0.774], ["O", "8a", 0, 0, 0.168], ["O", "16b", 0.0027, 0.4128, 0.8724], ["O", "16b", 0.0776, 0.1099, 0.6755], ["O", "16b", 0.0897, 0.2122, 0.6844], ["O", "16b", 0.1053, 0.1794, 0.0672], ["N", "16b", 0.0146, 0.3039, 0.4328], ["N", "16b", 0.0341, 0.0117, 0.7526], ["N", "16b", 0.0617, 0.0893, 0.4724], ["N", "16b", 0.0694, 0.196, 0.8891], ["N", "16b", 0.0609, 0.2816, 0.2674]], "relaxed_in": "r²SCAN+rVV10", "before_relaxation": {"source": "a measured one from the Crystallography Open Database", "space_group": "Fdd2", "cell": {"a": 17.604, "b": 30.805, "c": 5.046}, "sites": [["C", "16b", 0.0508, 0.018, 0], ["C", "16b", 0.0547, 0.3267, 0.6252], ["C", "16b", 0.1166, 0.0397, 0.1129], ["C", "16b", 0.1201, 0.0687, 0.3307], ["H", "16b", 0.0328, 0.3444, 0.7592], ["O", "8a", 0, 0, 0.1681], ["O", "16b", 0.0046, 0.4133, 0.8636], ["O", "16b", 0.0739, 0.1105, 0.6652], ["O", "16b", 0.0844, 0.2142, 0.6997], ["O", "16b", 0.0978, 0.179, 0.0731], ["N", "16b", 0.0188, 0.3039, 0.4364], ["N", "16b", 0.0339, 0.0121, 0.7535], ["N", "16b", 0.0589, 0.0897, 0.4632], ["N", "16b", 0.0627, 0.1968, 0.8987], ["N", "16b", 0.0642, 0.2809, 0.2728]]}}, "values": {"formation_energy_eV_per_atom": 0.053, "energy_above_hull_meV_per_atom": 763, "cohesive_energy_eV_per_atom": 4.77, "band_gap_eV": 2.89, "gap_is_direct": false, "least_direct_gap_eV": 2.92, "density_g_per_cm3": 1.92, "volume_Å3_per_atom": 11.37, "magnetic_order": "none", "covalent_groups_of_non_metals_per_formula_unit": {"C8H2N10O9": 1}, "dimensions_of_bonding": 0, "is_polar": true, "nearest_neighbours_Å": {"C–H": 1.08, "O–N": 1.19, "C–N": 1.3, "N–N": 1.34, "C–O": 1.35}, "neighbours": {"C1": "1 N at 1.30 Å, 1 O at 1.35 Å and 1 C at 1.45 Å", "C2": "1 H at 1.08 Å, 1 N at 1.34 Å and 1 C at 1.37 Å (N–C–C 104°)", "C3 and C4": "1 N at 1.33 to 1.42 Å and 2 C at 1.37 to 1.45 Å", "H": "1 C at 1.08 Å", "O1": "2 C at 1.35 Å (102° apart)", "O2, O3, O4 and O5": "1 N at 1.19 to 1.23 Å", "N1": "2 N at 1.34 and 1.47 Å and 1 C at 1.34 Å", "N2 and N5": "1 C at 1.30 to 1.33 Å and 1 N at 1.34 to 1.38 Å (C–N–N 104 to 106°)", "N3": "2 O at 1.23 Å (125° apart) and 1 C at 1.42 Å", "N4": "2 O at 1.19 and 1.20 Å (131° apart) and 1 N at 1.47 Å"}, "lowest_mixture_of_other_formulas": [{"formula": "CO2", "space_group": "Pa-3", "share_of_atoms": 0.362, "formation_energy_eV_per_atom": -1.384, "structure_is_from": "the Materials Project"}, {"formula": "N2", "space_group": "P4_2/mnm", "share_of_atoms": 0.276, "formation_energy_eV_per_atom": -0.047, "structure_is_from": "the Materials Project"}, {"formula": "C3H3O3N3", "space_group": "C2/c", "share_of_atoms": 0.276, "formation_energy_eV_per_atom": -0.711, "structure_is_from": "the Materials Project"}, {"formula": "C", "share_of_atoms": 0.086}], "energy_above_that_mixture_meV_per_atom": 763}, "measured": ["Measured at 100 K: a = 17.604 Å, b = 30.805 Å and c = 5.046 Å (Yan et al., New Journal of Chemistry, 2020; COD 7059431). The relaxed volume is 3.6% smaller. In the measured cell, the relaxed fractional coordinates put every atom but H within 0.14 Å of its measured place, and every H within 0.23 Å. A measured place of H is often rough, above all where it was found with X-rays, which hardly see H and put it too near the atom that it is bonded to."], "notes_on_the_results": {"notes": ["DFT reaches this structure both by itself and after a learned potential has taken the relaxation's first steps. No distortion of lower symmetry was looked for, except any that an order of spins or orbitals brings, so the crystal may be unstable against one.", "The strongest bonds, judged by their lengths, form separate C₈H₂O₉N₁₀ groups, and the shortest contact between those is H–O at 2.09 Å. Between atoms other than H it is N–N at 2.78 Å.", "No moments survive from a start with parallel spins.", "The band gap is indirect, from Γ to the zone-boundary point k = (0.5, 0.5, 0.5). The least direct gap lies at the zone-boundary point k = (0.5, 0.5, 0.5). Here k is in the reciprocal axes of the conventional cell."]}, "run_times": {"relaxation_and_ground_state": ["The learned potential PET-MAD, first guess at the structure, which DFT may not use (58 atoms): 30 s on 4 vCPUs (AMD EPYC).", "r²SCAN+rVV10 single point, 2 runs (58 atoms, 20 k-points, spin-polarised): 28 to 45 s each on 16 vCPUs.", "r²SCAN+rVV10 relaxation, 5 runs (58 atoms): from 26 s (20 k-points, 2 steps) to 75 s (20 k-points, 16 steps) on 16 vCPUs (Intel Xeon), summing to 3.2 min.", "r²SCAN+rVV10 single point with band energies, 3 runs (58 atoms, 20 k-points): from 25 s (bands at 40 k-points) to 61 s (bands at 57 k-points) on 16 vCPUs, summing to 1.9 min.", "Together these used 1.7 vCPU-hours."]}}